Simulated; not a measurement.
{"formula": "MgMnZrS4", "space_group": "Imma", "property": "magnetic ground state among collinear orders", "method": {"name": "r²SCAN", "program": "dft", "known_error": "On insulators without a U in our tests, it told rightly whether a magnet has a net moment or is an antiferromagnet in 124 of 135, missed measured ordered moments by 0.4 μB on average, and gave an order to 9 of 22 that really have none. Its competing phases and elements may have used any of our builds. Put on one zero, their energies agreed within 0.13 meV per atom in nine of ten, but about one magnetic run in fifty ended in another state."}, "notes": ["The moments are spins alone, and a site's is that within a sphere whose radius is about 0.4 of its atom's shortest bond."], "caution": "Some of these results are doubtful; see the notes after them.", "structure": {"cell": {"a": 7.448, "b": 7.539, "c": 10.75}, "sites": [["Mg", "4e", 0, 0.25, 0.6403], ["Mn", "4c", 0.25, 0.25, 0.25], ["Zr", "4a", 0, 0, 0], ["S", "8h", 0, 0.0202, 0.2374], ["S", "8i", 0.2377, 0.25, 0.0019]], "relaxed_in": "r²SCAN", "starting_structure": "a calculated one from the Alexandria database"}, "values": {"magnetic_order": "antiferromagnetic", "kind_of_order_is_decided_in_this_method": true, "net_moment_μB_per_formula_unit": 0.0, "site_moments_μB": {"Mn": [4.32, -4.32]}, "list_of_orders": [{"order": "the ground state's order (spins opposed in all of the Mn–Mn pairs at 3.72 Å and none at 6.57 Å)", "energy_meV_per_magnetic_atom": -18.1}, {"order": "spins opposed in none of the Mn–Mn pairs at 3.72 Å and all at 6.57 Å", "energy_meV_per_magnetic_atom": -13.1}, {"order": "spins opposed in all of the Mn–Mn pairs at 3.72 Å and half at 6.57 Å", "energy_meV_per_magnetic_atom": -12.7}, {"order": "spins opposed in half of the Mn–Mn pairs at 3.72 Å and half at 6.57 Å", "energy_meV_per_magnetic_atom": -10.9}, {"order": "parallel spins", "energy_meV_per_magnetic_atom": 0}]}, "ground_state": {"method": "r²SCAN", "program": "dft", "energy_above_hull_meV_per_atom": 45}, "notes_on_the_results": {"notes": ["By their coarse meshes of k-points, the list's energies can be several meV off.", "Spins are opposed in all of the Mn–Mn pairs at 3.72 Å. The spins form alternating (100) layers, 3.7 Å apart.", "This is the lowest state found from seven collinear starts. The list's distances and energies, per Mn, are from rougher runs with fewer k-points, on the structure relaxed from parallel spins. With the full k-points, and relaxed only where that promised a gain, this state lies 18.2 meV per Mn below parallel spins. Relaxing this order promised next to no gain, so its structure is the one to which the parallel start relaxed. The list leaves out further states, from −8.4 up.", "Calculated moments can open a gap as narrow as this crystal's in one that is really a metal, as r²SCAN's do in TaSe₂, though a real gap may also be wider."]}}